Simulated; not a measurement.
{"formula": "TiRhIr2", "space_group": "P4/mmm", "property": "relaxed structure and formation energy", "method": {"name": "r²SCAN", "program": "dft", "known_error": "On alloys and other crystals with few anions or none in our tests, it missed measured formation enthalpies by 0.05 eV per atom and volumes by 1.5% on average. Its competing phases and elements may have used any of our builds. Put on one zero, their energies agreed within 0.13 meV per atom in nine of ten, but about one magnetic run in fifty ended in another state."}, "notes": ["A learned potential took the relaxation's first steps, and DFT finished it. No distortion of lower symmetry was looked for, except any that an order of spins or orbitals brings, so the crystal may be unstable against one.", "The values with spin–orbit coupling rest on a further run, with no atom moved. All the others leave it out.", "The hull is built from a list of measured and predicted phases of these elements, in the same method. Most of those were relaxed by a learned potential and then loosely by DFT, which in a few left the potential's cell as it was.", "In our tests the cohesive energies of 22 transition metals missed by 0.4 eV per atom on average, and a compound carries its elements' errors in proportion.", "The states at the Fermi level are averaged over about 0.1 eV.", "The formation energy is relative to ω-Ti (lower in r²SCAN than its usual form), fcc Rh and fcc Ir.", "Our list of phases has no other structure of this formula, so none was compared."], "structure": {"cell": {"a": 3.84, "c": 3.842}, "sites": [["Ti", "1a", 0, 0, 0], ["Rh", "1c", 0.5, 0.5, 0], ["Ir", "2e", 0, 0.5, 0.5]], "relaxed_in": "r²SCAN", "before_relaxation": {"source": "a calculated one from the Open Quantum Materials Database", "space_group": "P4/mmm", "cell": {"a": 3.861, "c": 3.864}, "sites": [["Ti", "1a", 0, 0, 0], ["Rh", "1c", 0.5, 0.5, 0], ["Ir", "2e", 0, 0.5, 0.5]]}}, "values": {"formation_energy_eV_per_atom": -0.749, "energy_above_hull_meV_per_atom": 0, "cohesive_energy_eV_per_atom": 6.84, "band_gap_eV": 0.0, "states_at_fermi_level_per_eV_per_atom": 0.69, "unenhanced_sommerfeld_coefficient_mJ_per_K2_per_mol_of_atoms": 1.63, "density_g_per_cm3": 15.69, "volume_Å3_per_atom": 14.16, "magnetic_order": "none", "formation_energy_with_spin_orbit_eV_per_atom": -0.751, "band_gap_with_spin_orbit_eV": 0.0, "states_at_fermi_level_with_spin_orbit_per_eV_per_atom": 0.68, "dimensions_of_bonding": 3, "is_polar": false, "nearest_neighbours_Å": {"Ir–Ir": 2.72, "Ti–Rh": 2.72}, "neighbours": {"Ti": "4 Rh at 2.72 Å and 8 Ir at 2.72 Å [cuboctahedron]", "Rh": "4 Ti at 2.72 Å and 8 Ir at 2.72 Å [cuboctahedron]", "Ir": "4 Ir at 2.72 Å, 4 Ti at 2.72 Å and 4 Rh at 2.72 Å [cuboctahedron]"}, "shortest_distances_of_other_pairs_Å": {"Ti–Ti": 3.84, "Rh–Rh": 3.84}, "lowest_mixture_of_other_formulas": [{"formula": "Ti2RhIr5", "space_group": "Pbam", "share_of_atoms": 0.5, "formation_energy_eV_per_atom": -0.765, "structure_is_from": "Alexandria"}, {"formula": "Ti2Rh3Ir3", "space_group": "Pmmm", "share_of_atoms": 0.5, "formation_energy_eV_per_atom": -0.729, "structure_is_from": "Alexandria"}], "energy_above_that_mixture_meV_per_atom": -2}, "notes_on_the_results": {"notes": ["The relaxed crystal is itself among the listed phases, one from OQMD.", "No lower state came from starting with parallel or opposed spins."]}, "run_times": {"relaxation_and_ground_state": ["The learned potential PET-MAD, first guess at the structure, which DFT may not use (4 atoms): 11 s on 4 vCPUs (AMD EPYC).", "r²SCAN single point, 11 runs: from 5 s (4 atoms, 150 k-points, spin-polarised) to 21 s (8 atoms, 300 k-points, spin-polarised, light settings) on 4 vCPUs (AMD EPYC), summing to 1.9 min.", "r²SCAN relaxation (4 atoms, 640 k-points, 4 steps): 7 s on 4 vCPUs (AMD EPYC).", "r²SCAN relaxation (4 atoms, 3,456 k-points, 5 steps): 10 s on 16 vCPUs (AMD EPYC).", "r²SCAN single point with band energies (4 atoms, 686 k-points, bands at 322 k-points): 11 s on 4 vCPUs (AMD EPYC).", "r²SCAN single point with density of states (4 atoms, 2,662 k-points): 16 s on 4 vCPUs (AMD EPYC).", "r²SCAN+SOC single point with density of states (4 atoms, 2,662 k-points): 16 s on 16 vCPUs (AMD EPYC).", "Together these used 18 vCPU-minutes."]}}